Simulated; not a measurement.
{"formula": "Ba5O(PO4)3", "space_group": "P6_3/m", "property": "magnetic ground state among collinear orders", "method": {"name": "r²SCAN", "program": "dft", "known_error": "On insulators without a U in our tests, it told rightly whether a magnet has a net moment or is an antiferromagnet in 124 of 135, missed measured ordered moments by 0.4 μB on average, and gave an order to 9 of 22 that really have none. Its competing phases and elements may have used any of our builds. Put on one zero, their energies agreed within 0.13 meV per atom in nine of ten, but about one magnetic run in fifty ended in another state."}, "notes": ["The moments are spins alone, and a site's is that within a sphere whose radius is about 0.4 of its atom's shortest bond.", "A label such as O1 counts that element's sites, in the structure's order.", "Where the moments lie on non-metals, the gap in r²SCAN can be far narrower than a hybrid functional's."], "caution": "Some of these results are doubtful; see the notes after them.", "values": {"magnetic_order": "antiferromagnetic", "kind_of_order_is_decided_in_this_method": true, "net_moment_μB_per_formula_unit": 0.0, "site_moments_μB": {"O1": [0.9, -0.9]}, "list_of_orders": [{"order": "the ground state's order (spins opposed in all of the O1–O1 pairs at 3.87 Å and none at 10.25 Å)", "energy_meV_per_magnetic_atom": -2.7}, {"order": "spins opposed in all of the O1–O1 pairs at 3.87 Å and 2/3 at 10.25 Å", "energy_meV_per_magnetic_atom": -2.7}, {"order": "spins opposed in half of the O1–O1 pairs at 3.87 Å and 2/3 at 10.25 Å", "energy_meV_per_magnetic_atom": -1.3}, {"order": "spins opposed in half of the O1–O1 pairs at 3.87 Å and none at 10.25 Å", "energy_meV_per_magnetic_atom": -1.3}, {"order": "parallel spins", "energy_meV_per_magnetic_atom": 0}]}, "structure": {"cell": {"a": 10.25, "c": 7.747}, "sites": [["Ba", "4f", "1/3", "2/3", 0.0007], ["Ba", "6h", 0.02, 0.2662, 0.25], ["P", "6h", 0.4032, 0.367, 0.25], ["O", "2a", 0, 0, 0.25], ["O", "6h", 0.1356, 0.6564, 0.25], ["O", "6h", 0.5445, 0.1223, 0.25], ["O", "12i", 0.0832, 0.349, 0.5877]], "relaxed_in": "r²SCAN", "starting_structure": "a calculated one from the Alexandria database"}, "ground_state": {"method": "r²SCAN", "program": "dft", "energy_above_hull_meV_per_atom": 47}, "notes_on_the_results": {"notes": ["By their coarse meshes of k-points, the list's energies can be several meV off.", "Spins are opposed in all of the O1–O1 pairs at 3.87 Å. The spins form alternating (001) layers, 3.9 Å apart.", "This is the lowest state found from seven collinear starts. The list's distances and energies, per magnetic atom, are from rougher runs with fewer k-points, on the structure relaxed from parallel spins. With the full k-points, and relaxed only where that promised a gain, this state lies 2.7 meV per magnetic atom below parallel spins. Relaxing this order promised next to no gain, so its structure is the one to which the parallel start relaxed. In rougher runs, whose k-points may differ, another magnetic order lies only 2.7 meV per magnetic atom above the one that is given, and has a gap in r²SCAN that is about 0.3 eV narrower. The list leaves out further states, from 0.0 up. The atoms that count as magnetic here are 8% of the O."]}}